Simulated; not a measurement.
{"formula": "In5Ga", "space_group": "Cmmm", "property": "plasma frequency and Fermi velocity", "method": {"name": "r²SCAN", "program": "The DFT code and BoltzTraP2 26.3.1", "known_error": "In our tests on 28 metals, its plasma frequencies missed the measured ones by 13% in the median and were mostly too high, most of all in the magnets Fe and FeSn, at 1.7 and 2.6 times the measured."}, "notes": ["BoltzTraP2 interpolated the bands from 11524 irreducible k-points. The sums over the Fermi surface are at 300 K, without spin–orbit coupling. The plasma frequency is Drude's, unscreened. All electrons are taken to have one mean free path λ, which isn't calculated. Correlations that make electrons heavier are left out."], "structure": {"cell": {"a": 5.193, "b": 12.999, "c": 4.451}, "sites": [["In", "2a", 0, 0, 0], ["In", "4i", 0, 0.343, 0], ["In", "4j", 0, 0.1675, 0.5], ["Ga", "2c", 0.5, 0, 0.5]], "relaxed_in": "r²SCAN", "starting_structure": "a calculated one from the Alexandria database"}, "values": {"plasma_frequency_eV": 9.74, "rms_fermi_velocity_1e5_m_per_s": 14.8, "resistivity_times_mean_free_path_1e-16_ohm_m2": 7.93, "lowest_plasma_frequency_eV": 9.17, "highest_plasma_frequency_eV": 10.03, "resistivity_times_mean_free_path_along_best_axis_1e-16_ohm_m2": 7.51, "resistivity_times_mean_free_path_along_worst_axis_1e-16_ohm_m2": 8.84}, "ground_state": {"method": "r²SCAN", "program": "dft", "energy_above_hull_meV_per_atom": 56, "magnetic_order": "none"}, "notes_on_the_results": {"notes": ["The plasma frequency is 10.03 eV along c, 10.01 along b and 9.17 along a, with a root mean square of 9.74. On their own k-mesh, these sums have 0.41 states per eV and atom at the Fermi level.", "The resistivity times λ is 7.51 × 10⁻¹⁶ Ω m² along c, 7.56 along b and 8.84 along a, with a harmonic mean of 7.93."]}, "run_times": {"this_property": ["r²SCAN single point with band energies (6 atoms, 336 k-points, bands at 98 k-points): 15 s on 4 vCPUs (AMD EPYC).", "r²SCAN single point with band energies, 15 runs (6 atoms, 336 k-points): from 8 s (bands at 234 k-points) to 35 s (bands at 2,010 k-points) on 16 vCPUs (AMD EPYC), summing to 4.5 min.", "BoltzTraP2, band interpolation and Boltzmann transport, 4 runs (6 atoms): from 8 s (8 bands, 98 irreducible k-points) to 17 s (7 bands, 1,575 irreducible k-points) on 4 vCPUs (AMD EPYC), summing to 45 s.", "BoltzTraP2, band interpolation and Boltzmann transport, 2 runs (6 atoms): 55 s (7 bands, 4,020 irreducible k-points) and 8.1 min (8 bands, 11,524 irreducible k-points) on 32 vCPUs (AMD EPYC).", "Together these used 6.0 vCPU-hours."]}}